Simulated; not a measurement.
{"formula": "ScNbSnC", "space_group": "P6_3mc", "property": "plasma frequency and Fermi velocity", "method": {"name": "r²SCAN", "program": "The DFT code and BoltzTraP2 26.3.1", "known_error": "In our tests on 28 metals, its plasma frequencies missed the measured ones by 13% in the median and were mostly too high, most of all in the magnets Fe and FeSn, at 1.7 and 2.6 times the measured."}, "notes": ["BoltzTraP2 interpolated the bands from 15694 irreducible k-points. The sums over the Fermi surface are at 300 K, without spin–orbit coupling. The plasma frequency is Drude's, unscreened. All electrons are taken to have one mean free path λ, which isn't calculated. Correlations that make electrons heavier are left out."], "structure": {"cell": {"a": 3.26, "c": 14.464}, "sites": [["Sc", "2b", "1/3", "2/3", 0], ["Nb", "2b", "1/3", "2/3", 0.3326], ["Sn", "2b", "1/3", "2/3", 0.6715], ["C", "2a", 0, 0, 0.4131]], "relaxed_in": "r²SCAN", "starting_structure": "a calculated one from the Open Quantum Materials Database"}, "values": {"plasma_frequency_eV": 4.18, "rms_fermi_velocity_1e5_m_per_s": 5.3, "resistivity_times_mean_free_path_1e-16_ohm_m2": 15.6, "lowest_plasma_frequency_eV": 3.22, "highest_plasma_frequency_eV": 4.59, "resistivity_times_mean_free_path_along_best_axis_1e-16_ohm_m2": 13.0, "resistivity_times_mean_free_path_along_worst_axis_1e-16_ohm_m2": 25.8}, "ground_state": {"method": "r²SCAN", "program": "dft", "energy_above_hull_meV_per_atom": 17, "magnetic_order": "none"}, "notes_on_the_results": {"notes": ["The plasma frequency is 4.59 eV in the ab plane and 3.22 along c, with a root mean square of 4.18. On their own k-mesh, these sums have 0.40 states per eV and atom at the Fermi level.", "The resistivity times λ is 13.0 × 10⁻¹⁶ Ω m² in the ab plane and 25.8 along c, with a harmonic mean of 15.6."]}, "run_times": {"this_property": ["r²SCAN single point with band energies, 2 runs (8 atoms, 432 k-points): 21 s (bands at 72 k-points) and 27 s (bands at 132 k-points) on 4 vCPUs (AMD EPYC).", "r²SCAN single point with band energies, 19 runs (8 atoms, 432 k-points): from 11 s (bands at 320 k-points) to 47 s (bands at 2,242 k-points) on 16 vCPUs (AMD EPYC), summing to 9.6 min.", "BoltzTraP2, band interpolation and Boltzmann transport, 5 runs (8 atoms, 7 bands): from 4 s (132 irreducible k-points) to 37 s (2,030 irreducible k-points) on 4 vCPUs (AMD EPYC), summing to 61 s.", "BoltzTraP2, band interpolation and Boltzmann transport, 2 runs (8 atoms, 7 bands): 3.5 min (5,740 irreducible k-points) and 29 min (15,694 irreducible k-points) on 32 vCPUs.", "Together these used 20 vCPU-hours."]}}